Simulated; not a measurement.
{"formula": "Bi2In4S9", "space_group": "P-3c1", "property": "doping limits", "method": {"name": "r²SCAN supercells of the charged native defects, at one k-point, corrected for their size, and set against HSE06's band edges", "program": "VASP 6.6.1, with our DFT code for the band edges and the permittivity, and pydefect 0.10.1 for the correction", "known_error": "Where two crystals' limits differed by 0.75 eV or more, the one with the lower value had reached the higher measured carrier density in 26 of 26 p-type pairs, mostly against three oxides, and 36 of 47 n-type ones, and in wide gaps the limits can be too hopeful by 0.7 eV or more."}, "notes": ["The limits are from vacancies of Bi, In and S; interstitial Bi, In and S; the antisites S on Bi, S on In, Bi on In, In on S, Bi on S and In on Bi. Net charges are in brackets, with any spin. With its electrons paired, each is taken at its usual charges, or, if it has none, at growing charges of both signs, up to one that is too great for it, and beyond 4 only as far as its ions' full charges lead. Unpaired electrons are tried where one of those states has a level for them. A listed state needn't be the defect's stable one anywhere in the gap, and at a high charge may include carriers that the host traps beside it. The supercell has 90 atoms, and its images lie 11.7 Å apart. There, at one mean-value k-point, away from Γ, VASP relaxed 69 defect structures with PBEsol, and then, with r²SCAN, each defect's best at each charge that it held. A relaxation stops, often at its first step in the second functional, once it is predicted to gain under 4 meV more in the first or 8 meV in the second, and that gain is counted. One that runs out of steps may have up to 50 meV left. The size correction (after Kumagai and Oba) uses a static permittivity of 25 to 29 by axis.", "A limit is the Fermi level at which the first of these native defects costs nothing, and says nothing of whether a dopant dissolves or is shallow.", "The remaining notes are on the crystal's structure and ground state.", "Without spin–orbit coupling, the gap in r²SCAN of a compound of Pb, Bi or Po can be far wider than the real one, as it is in PbTe and Bi₂Te₃.", "With spin–orbit coupling a gap in r²SCAN is usually too narrow, so it needn't be nearer the real one than the gap without."], "caution": "The crystal's structure or ground state is in some doubt; see the notes after the results.", "values": {"host_band_gap_eV": 1.95, "p_type_limit_above_valence_band_eV": 0.46, "n_type_limit_below_conduction_band_eV": 0.31, "growth_for_these_limits": "the best for each doping"}, "structure": {"cell": {"a": 6.765, "c": 18.208}, "sites": [["Bi", "4c", 0, 0, 0.146], ["In", "4d", "1/3", "2/3", 0.0199], ["In", "4d", "1/3", "2/3", 0.3154], ["S", "6f", 0.32, 0, 0.25], ["S", "12g", 0.0343, 0.3829, 0.919]], "relaxed_in": "r²SCAN", "starting_structure": "a calculated one from the Alexandria database"}, "ground_state": {"method": "r²SCAN", "program": "our DFT code", "energy_above_hull_meV_per_atom": 54, "magnetic_order": "none"}, "notes_on_the_results": {"notes": ["Aligned by the mean electrostatic potential, HSE06's valence-band top lies 0.26 eV below r²SCAN's, and its conduction-band bottom 0.10 eV above r²SCAN's, whose gap is 1.59 eV with the supercell's settings. These values leave out spin–orbit coupling, which narrows the ground state's gap by 0.22 eV. The chemical potentials are bounded by the crystal's competing phases, calculated in our DFT code with r²SCAN at 0 K. Any lower form of its own formula is ignored. These energies put the crystal 54 meV per atom above its competing phases of other formulas, so it is taken as level with them, which narrows the chemical potentials' range or fixes them. No growth is in equilibrium with so unstable a crystal. Its own atoms' chemical potentials are on average 0.05 eV higher than those that are used, and one element's may be many times that, which could shift a limit either way.", "p-type limit: 0.46 eV, counted from the valence-band top into the gap. With the Fermi level there, interstitial In (3+) costs nothing. This is with chemical potentials, counted from the elements at 0 K, of −1.10 eV for Bi, −1.92 eV for In and 0.00 eV for S, in equilibrium with elemental S, solid In₂S₃ from the Materials Project and solid BiInS₃ (structure by analogy).", "In that growth, with the Fermi level at the valence-band top, the formation energies, in the order in which the donors would pin it, are −1.39 eV for interstitial In (3+), −1.18 eV for interstitial Bi (3+), −0.60 eV for the S vacancy (2+), −1.16 eV for In on S (5+), −0.13 eV for In on S (4+, spin 1/2), 0.11 eV for interstitial In (2+, spin 1/2), 0.28 eV for In on S (3+), 0.26 eV for interstitial Bi (2+, spin 1/2), 0.33 eV for Bi on In (2+), 0.22 eV for Bi on In (+, spin 1/2), 1.69 eV for In on S (2+, spin 1/2), 0.87 eV for S on In (+), 0.92 eV for the S vacancy (+, spin 1/2), 1.24 eV for S on Bi (+), 1.46 eV for interstitial In (+) and 2.98 eV for In on S (+). Where a defect costs more at a greater charge, by these energies it never takes that charge with the Fermi level in the gap. Interstitial In (3+) has 6 S at 2.62 to 2.67 Å and 1 In at 3.14 Å.", "n-type limit: 0.31 eV, counted from the conduction-band bottom into the gap. With the Fermi level there, the In vacancy (3−) costs nothing. This is with chemical potentials, counted from the elements at 0 K, of 0.00 eV for Bi, −0.82 eV for In and −0.73 eV for S, in equilibrium with elemental Bi, solid In₂S₃ from the Materials Project and solid BiInS₃ (structure by analogy). The limit depends on how stable solid BiInS₃ really is, for which only a predicted structure was used.", "In that growth, with the Fermi level at the conduction-band bottom, the formation energies, in the order in which the acceptors would pin it, are −0.92 eV for the In vacancy (3−), −0.68 eV for the Bi vacancy (3−), 0.10 eV for In on Bi (−, spin 1/2), 0.29 eV for In on Bi (2−), 0.46 eV for the S vacancy (2−), 0.83 eV for the In vacancy (2−, spin 1/2), 1.12 eV for the Bi vacancy (2−, spin 1/2), 1.14 eV for interstitial S (2−), 1.88 eV for In on S (3−), 0.99 eV for Bi on S (−), 2.21 eV for In on S (2−, spin 1/2), 1.12 eV for the S vacancy (−, spin 1/2), 1.97 eV for In on S (−) and 2.01 eV for interstitial S (−, spin 1/2). Where a defect costs more at a greater charge, by these energies it never takes that charge with the Fermi level in the gap. Around the In vacancy (3−), its 6 nearest S (at first 2.59 to 2.73 Å away) move about 0.05 Å outwards.", "Interstitial Bi (5+), interstitial Bi (4+), S on In (3+) and S on In (2+) are left out, since each doesn't hold that charge here, and takes electrons from the valence band or from distant atoms. Whether a defect holds a charge was tested only in PBEsol or r²SCAN, so a state that is left out might be held with the Fermi level between r²SCAN's band edge and HSE06's. A hole or an electron in a wide orbital that is made of a band's own states is taken to move with that band's edge from r²SCAN to HSE06. The formation energies above include that change, which is 0.10 eV for interstitial In (2+, spin 1/2), 0.52 eV for Bi on In (2+), 0.26 eV for Bi on In (+, spin 1/2), 0.26 eV for the Bi vacancy (2−, spin 1/2), 0.26 eV for the In vacancy (2−, spin 1/2), 0.21 eV for In on Bi (2−) and 0.10 eV for In on Bi (−, spin 1/2).", "The remaining notes are on the crystal's structure and ground state.", "Another structure of this formula, a measured one (COD 2107395) in space group P2_1/m, lies 48 meV per atom below the crystal.", "The ground state's band edges weren't searched for again with spin–orbit coupling, so its gap with that may be too wide."]}, "run_times": {"this_property": ["Our DFT code, r²SCAN single point (30 atoms, 36 k-points): 20 s on 4 vCPUs (AMD EPYC).", "Our DFT code, HSE06 single point with band energies (30 atoms, 36 k-points, bands at 2 k-points): 3.6 min on 32 vCPUs (AMD EPYC).", "Our DFT code, r²SCAN single point with band energies (30 atoms, 36 k-points, bands at 4 k-points): 18 s on 16 vCPUs (AMD EPYC).", "Our DFT code, r²SCAN DFPT Γ-point phonons, permittivity and Born charges with their ground state (30 atoms, 36 k-points, further k-points of its own for the field's response): 2.3 min on 16 vCPUs (AMD EPYC).", "pydefect, finite-size charge corrections, 101 runs: 2 to 4 s each on 4 vCPUs, summing to 4.1 min.", "Its runs, timed or not, include those on the perfect crystal, and any on an element, but not those behind its hull of competing phases."]}}